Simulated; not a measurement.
{"formula": "LaMg2Zn2In2", "space_group": "R-3m", "property": "relaxed structure and formation energy", "method": {"name": "r²SCAN", "program": "dft", "known_error": "On alloys and other crystals with few anions or none in our tests, it missed measured formation enthalpies by 0.05 eV per atom and volumes by 1.5% on average. Its competing phases and elements may have used any of our builds. Put on one zero, their energies agreed within 0.13 meV per atom in nine of ten, but about one magnetic run in fifty ended in another state."}, "notes": ["A learned potential took the relaxation's first steps, and DFT finished it. No distortion of lower symmetry was looked for, except any that an order of spins or orbitals brings, so the crystal may be unstable against one.", "The hull is built from a list of measured and predicted phases of these elements, in the same method. Most of those were relaxed by a learned potential and then loosely by DFT, which in a few left the potential's cell as it was.", "The states at the Fermi level are averaged over about 0.1 eV.", "Our list of phases has no other structure of this formula, so none was compared."], "values": {"formation_energy_eV_per_atom": -0.352, "energy_above_hull_meV_per_atom": 36, "cohesive_energy_eV_per_atom": 2.51, "band_gap_eV": 0.0, "states_at_fermi_level_per_eV_per_atom": 0.24, "unenhanced_sommerfeld_coefficient_mJ_per_K2_per_mol_of_atoms": 0.57, "density_g_per_cm3": 5.55, "volume_Å3_per_atom": 23.4, "magnetic_order": "none", "dimensions_of_bonding": 3, "is_polar": false, "nearest_neighbours_Å": {"Zn–In": 2.69, "Mg–In": 3.01, "La–Zn": 3.28}, "neighbours": {"La": "6 Zn at 3.28 Å, 6 In at 3.46 Å and 2 Mg at 3.56 Å", "Mg": "4 In (3 at 3.01 and 1 at 3.04 Å), 3 Zn at 3.15 Å, 3 Mg at 3.16 Å and 1 La at 3.56 Å", "Zn": "3 In at 2.69 Å, 3 Mg at 3.15 Å and 3 La at 3.28 Å", "In": "3 Zn at 2.69 Å, 4 Mg (3 at 3.01 and 1 at 3.04 Å) and 3 La at 3.46 Å"}, "lowest_mixture_of_other_formulas": [{"formula": "LaMg2In2", "space_group": "I4/mmm", "share_of_atoms": 0.476, "formation_energy_eV_per_atom": -0.46, "structure_is_from": "OQMD"}, {"formula": "MgZn2", "space_group": "P6_3/mmc", "share_of_atoms": 0.286, "formation_energy_eV_per_atom": -0.165, "structure_is_from": "the Materials Project"}, {"formula": "LaZn2In2", "space_group": "I4/mmm", "share_of_atoms": 0.238, "formation_energy_eV_per_atom": -0.514, "structure_is_by_analogy": true}], "energy_above_that_mixture_meV_per_atom": 36}, "structure": {"cell": {"a": 4.64, "c": 26.354}, "sites": [["La", "3a", 0, 0, 0], ["Mg", "6c", 0, 0, 0.135], ["Zn", "6c", 0, 0, 0.4053], ["In", "6c", 0, 0, 0.2505]], "relaxed_in": "r²SCAN", "before_relaxation": {"source": "a calculated one from the Alexandria database", "space_group": "R-3m", "cell": {"a": 4.703, "c": 26.087}, "sites": [["La", "3a", 0, 0, 0], ["Mg", "6c", 0, 0, 0.135], ["Zn", "6c", 0, 0, 0.4029], ["In", "6c", 0, 0, 0.252]]}}, "notes_on_the_results": {"notes": ["The formation energy is relative to double hcp La, hcp Mg, hcp Zn and tetragonal In.", "No lower state came from starting with parallel or opposed spins."]}, "run_times": {"relaxation_and_ground_state": ["The learned potential PET-MAD, first guess at the structure, which DFT may not use (7 atoms): 22 s on 4 vCPUs (AMD EPYC).", "r²SCAN single point, 8 runs: from 6 s (7 atoms, 242 k-points, light settings) to 18 s (14 atoms, 121 k-points, spin-polarised, light settings) on 4 vCPUs (AMD EPYC), summing to 93 s.", "r²SCAN single point, 2 runs (14 atoms, 128 k-points, spin-polarised, light settings): 13 to 20 s each on 16 vCPUs.", "r²SCAN relaxation (7 atoms, 256 k-points, 6 steps): 19 s on 4 vCPUs (AMD EPYC).", "r²SCAN relaxation (7 atoms, 578 k-points, 3 steps): 8 s on 16 vCPUs (AMD EPYC).", "r²SCAN single point with band energies (7 atoms, 338 k-points, bands at 154 k-points): 17 s on 4 vCPUs (AMD EPYC).", "Together these used 21 vCPU-minutes."]}}